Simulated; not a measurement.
{"formula": "Ba2SrTeO6", "space_group": "R-3", "property": "orbital make-up of the electronic states", "method": {"name": "r²SCAN, with Löwdin's projections of the states", "program": "our DFT code", "known_error": "In our tests on 61 crystals, our DFT code and VASP agreed within 0.05 eV on a centre and 1 point on a share nine times in ten, but another choice of orbitals often changes a share by 10 to 60% of itself, and typically moves a centre by 0.1 eV, or by 0.3 for an early metal's d and 0.7 for a metal's p."}, "notes": ["Our DFT code projects the states on free atoms' orbitals, made orthogonal by Löwdin's method, and our own script averages over energy, so counts and shares are approximate.", "A shell's centre is the mean energy of the middle 80% of its filled states, over all its element's atoms, and its marks are the means around their 10% and 90% points. Its count includes its share of the bonds, so a formally empty shell has one too.", "What a shell has below the lowest energy that is counted, as in the 2s bands of N, O and F, is left out, so its count can be short.", "Energies are from the valence-band top, and states are counted down to −12 eV, or −17 for Ba 5p and Te 5s. A shell may have gaps between its marks, so its centre is a mean and needn't be a level. Weight in a distant band can pull a mark far out, and the centre too.", "The shares of the highest filled and the lowest empty state are means over any states that are degenerate with them. Those within 0.3 eV can differ, since a flatter band nearby can outweigh that state.", "The empty d shells of Ba and Sr are projected on for the shares, and not for the counts.", "The d shells of Ba and Sr are wide enough to take in part of the neighbours' states, so their weight in the filled states can be too high.", "These states are calculated without spin–orbit coupling, which would split Ba 5p and Te 5p.", "The remaining notes are on the crystal's structure and ground state.", "The gap in r²SCAN is typically 20 to 30% too narrow, by our tests."], "caution": "Some of these results are doubtful; see the notes after them.", "values": {"filled_shells": {"Ba 5p": {"electrons_per_atom": 5.9, "centre_eV": -10.73, "lower_mark_eV": -10.9, "upper_mark_eV": -10.4}, "Te 5s": {"electrons_per_atom": 0.7, "centre_eV": -8.36, "lower_mark_eV": -10.0, "upper_mark_eV": -8.2}, "Te 5p": {"electrons_per_atom": 1.2, "centre_eV": -4.49, "lower_mark_eV": -4.8, "upper_mark_eV": -4.3}, "O 2p": {"electrons_per_atom": 5.2, "centre_eV": -1.62, "lower_mark_eV": -4.6, "upper_mark_eV": -0.3}}, "shares_within_0.3_eV_of_the_valence_band_top_percent": {"O 2p": 95, "Ba 5d": 2, "the rest": 2}, "shares_within_0.3_eV_of_the_conduction_band_bottom_percent": {"O 2p": 32, "Te 5s": 21, "Ba 5d": 1, "the rest": 46}, "shares_of_the_highest_filled_state_percent": {"O 2p": 96, "Ba 5d": 2, "the rest": 1}, "shares_of_the_lowest_empty_state_percent": {"O 2p": 28, "Te 5s": 20, "the rest": 52}}, "structure": {"cell": {"a": 6.113, "c": 14.745}, "sites": [["Ba", "6c", 0, 0, 0.2516], ["Sr", "3a", 0, 0, 0], ["Te", "3b", 0, 0, 0.5], ["O", "18f", 0.0399, 0.4721, 0.2422]], "relaxed_in": "r²SCAN", "starting_structure": "a calculated one from the Materials Project"}, "ground_state": {"method": "r²SCAN", "program": "our DFT code", "energy_above_hull_meV_per_atom": 0, "magnetic_order": "none"}, "notes_on_the_results": {"notes": ["The highest energy at which Ba 5p holds most of the states is −10.59 eV, and the next band begins 1.85 eV above that.", "The rest of the states lies in shells that aren't named, such as most elements' outer s, or in no orbital, as between the atoms. At the conduction-band bottom it is so large that the named shells are a poor description. Most metals' empty p shells aren't projected on, so their neighbours' counts and shares take in part of that weight."]}, "run_times": {"this_property": ["Our DFT code, r²SCAN single point with density of states, 2 runs (10 atoms, 5×5×5 k-mesh, 11×11×11 k-mesh for the density of states): 8 to 13 s each on 16 vCPUs (AMD EPYC).", "Of these, the runs added for the analysis of the shells used 3.5 vCPU-minutes.", "Of these, the runs added for the analysis of the band edges used 2.1 vCPU-minutes."]}}